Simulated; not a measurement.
{"formula": "ZnBe2S3", "space_group": "Fdd2", "property": "point defect", "of": {"defect": "Pm on Zn's site"}, "method": {"name": "r²SCAN supercell at one k-point, searched from several starting structures in PBEsol, corrected for its size, and set against HSE06's band edges, with the 4f electrons of Pm held in the core, as many as Pm³⁺ has", "program": "VASP 6.6.1, with our DFT code for the band edges and the permittivity, and pydefect 0.10.1 for the correction", "known_error": "This sort of defect wasn't checked systematically, but donors' levels deeper than 0.1 eV were 0.4 eV from measured ones on average, and anion vacancies' 0.6 eV; any level at which the 4f shell of Pm gains or loses an electron is missing, and so is any charge that needs one; formation energies were 0.5 eV off for Schottky and Frenkel pairs, nearly all in halides, and a like calculation of neutral oxygen vacancies was 0.8 eV off."}, "notes": ["Charges from +1 to −3 were calculated, in a supercell of 72 atoms whose images lie 10.0 Å apart. There, at one mean-value k-point, away from Γ, VASP relaxed 22 defect structures with PBEsol, and then, with r²SCAN, the best at each charge that the defect held. A relaxation stops, often at its first step in the second functional, once it is predicted to gain under 4 meV more in the first or 8 meV in the second, and that gain is counted. One that runs out of steps may have up to 50 meV left. The size correction (after Kumagai and Oba) uses a static permittivity of 7.7 to 7.8 by axis.", "The 4f electrons of Pm are held in the core, so any band edge, level or trapping that they would bring is left out.", "The remaining notes are on the crystal's structure and ground state.", "The gap in r²SCAN is typically 20 to 30% too narrow, by our tests."], "caution": "Some of these results are doubtful; see the notes after them.", "values": {"host_band_gap_eV": 4.1, "stable_charges": [1, 0], "further_charges_may_be_stable": true, "transition_levels": [{"charges": "+1/0", "above_valence_band_eV": 3.21, "below_conduction_band_eV": 0.9, "kind": "electron localised at the defect"}], "formation_energy_with_fermi_level_at_valence_band_top_eV": {"+1": 0.4, "0": 3.6, "-1": 7.9, "-2": 12.37}, "formation_energy_with_fermi_level_in_mid_gap_eV": 2.45, "growth_for_these_energies": {"favours_the_defect": "most", "chemical_potentials_from_elements_at_0_K_eV": {"Pm": -3.05, "Zn": 0.0}, "in_equilibrium_with": ["the phases into which the crystal would decompose, in its place", "solid ZnS from the Materials Project", "solid Pm₂S₃ (structure by analogy)", "solid PmZn₁₁ (structure by analogy)"]}, "unpaired_electrons_outside_4f_shells": {"+1": 0, "0": 1}, "capture_of_a_carrier": {"charge_before": 0, "captures": "hole", "zero_phonon_line_eV": 3.21, "relaxation_energy_eV": 0.32, "mean_phonon_energy_meV": 42, "huang_rhys_factor": null, "classical_barrier_to_nonradiative_capture_eV": 6.51, "emission_peak_if_radiative_eV": 2.89, "emission_width_at_300_K_eV": 0.33}}, "structure": {"cell": {"a": 7.148, "b": 21.424, "c": 10.031}, "sites": [["Zn", "16b", 0.0017, 0.1696, 0], ["Be", "8a", 0, 0, 0.0005], ["Be", "8a", 0, 0, 0.4999], ["Be", "16b", 0.0009, 0.1656, 0.4991], ["S", "16b", 0.0018, 0.2576, 0.1332], ["S", "16b", 0.0161, 0.4212, 0.6233], ["S", "16b", 0.0162, 0.0825, 0.6174]], "relaxed_in": "r²SCAN", "starting_structure": "a calculated one from the Alexandria database"}, "ground_state": {"method": "r²SCAN", "program": "our DFT code", "energy_above_hull_meV_per_atom": 19, "magnetic_order": "none"}, "notes_on_the_results": {"notes": ["Aligned by the mean electrostatic potential, HSE06's valence-band top lies 0.46 eV below r²SCAN's, and its conduction-band bottom 0.09 eV above r²SCAN's, whose gap is 3.56 eV with the supercell's settings. Unless it is said below, a deep level stays put while those edges move, so its depth changes by that edge's shift.", "At the level (+1/0) the electron is localised on a single Pm (one with 4 S neighbours). Its energy is taken from the orbital that it fills, in the distorted cell with that orbital empty, since r²SCAN would spread it out, and moves with the conduction-band bottom from r²SCAN to HSE06. It isn't known whether the defect can turn negative, since no starting structure put a second electron into the first one's distortion.", "At a charge of +1, it has 4 S at 2.60 Å, where Zn had 4 S at 2.31 Å. At a charge of 0 the defect has the localised electron. 76% of its orbital is on one Pm. The Pm's 4 bonds to S, of 2.60 Å, change by between −0.02 and +0.10 Å. The Pm moves 0.34 Å relative to those neighbours.", "At a charge of −1 it or the atoms near it can rearrange, but the best such structure that was found misses being stable by 0.19 eV where it comes nearest: it has 4 S at 2.57 to 2.81 Å and 1 Zn at 2.85 Å, where Zn had 4 S at 2.31 Å, and lies 0.5 Å off the site, and one Zn atom has moved 1.2 Å towards the defect's site.", "These energies put the crystal 19 meV per atom above its competing phases of other formulas, which is within the functional's error, so it is taken as level with them, which narrows the chemical potentials' range or fixes them.", "At a charge of 0 the defect can capture a hole from the valence-band top, which frees 3.21 eV. The atoms then move, by 5.4 amu^½ Å in mass-weighted distance, and give 0.32 eV to phonons, so the emission peaks at 2.89 eV. Of that relaxation, 0.11 eV is the correction for the cell's size, mostly for the ions' polarisation beyond it. The motion and its forces are only those within the cell. By the forces that set off that motion, the phonons' mean energy is 42 meV, and so the Huang–Rhys factor is 7.6. That makes the band 0.27 eV wide at half its height in the cold, and 0.33 eV at 300 K. The two states' parabolas cross 6.5 eV up, which is the classical barrier to capture without light. Any error in HSE06's gap passes into these energies. Stiff modes rule the phonons' mean energy, and far softer ones the atoms' motion, so that Huang–Rhys factor can't be trusted. This isn't the light of a transition within Pm's own d or f shells, which wasn't calculated. In our tests in GaN, this method's emission peaks were 0.15 to 0.9 eV too low.", "With the Fermi level at the valence-band top, the formation energy is 17.49 eV at a charge of −3. By these runs that charge is never stable, and in a larger cell the defect may not keep it.", "Only the nearest neighbours are listed, so longer bonds may be left out. HSE06 often makes so wide a gap too narrow, by a few tenths of an eV or, in the widest, by over 2 eV, so levels may lie further from one edge or both than is given, and one just inside the true gap may be missed. The edges' error also passes into the formation energies of charged states, and of those with a shallow or localised carrier."]}, "run_times": {"this_property": ["Our DFT code, r²SCAN single point (24 atoms, 32 k-points): 13 s on 4 vCPUs (Intel Xeon).", "Our DFT code, HSE06 single point with band energies (24 atoms, 15 k-points, bands at 1 k-point): 45 s on 16 vCPUs (AMD EPYC).", "Our DFT code, r²SCAN single point with band energies (24 atoms, 63 k-points, bands at 4 k-points): 18 s on 4 vCPUs (Intel Xeon).", "Our DFT code, r²SCAN DFPT Γ-point phonons, permittivity and Born charges with their ground state (24 atoms, 32 k-points, further k-points of its own for the field's response): 78 s on 16 vCPUs (AMD EPYC).", "pydefect, finite-size charge corrections, 31 runs: 1 to 4 s each on 4 vCPUs (AMD EPYC), summing to 78 s.", "Its runs, timed or not, include those on the perfect crystal, and any on an element, but not those behind its hull of competing phases."]}}